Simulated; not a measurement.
{"property": "capture of carriers at a defect's level", "host": "α-quartz SiO₂", "formula": "SiO2", "space_group": "P3_221", "defect": "P on a site of Si next to an interstitial H", "symbol": "P_Si–H_i", "level": "(0/-1)", "series": ["Capture at the levels of P_Si–H_i in α-quartz SiO₂", "Capture at the (0/-1) level of P_Si in α-quartz SiO₂, alone and with a neighbouring defect", "Capture at the (0/-1) level of H_i in α-quartz SiO₂, alone and with a neighbouring defect"], "method": "Every value is calculated by DFT, and not measured, in our plane-wave PAW DFT code. Each is under its method's name: the screened hybrid HSE06; DD-r²SCAN, which is r²SCAN with a share of 1/ε∞ = 0.417 of unscreened exact exchange; the middle-range hybrid HISS; or plain r²SCAN, whose gap is too narrow. The cell has 144 sites, on r²SCAN's lattice, with one mean-value k-point and smooth cutoffs centred on 510 eV (HSE06 and HISS) and 540 eV (DD-r²SCAN and r²SCAN). Each charge's start came from a search of many sites, shapes and spins in r²SCAN and HSE06, on an earlier build. HSE06 relaxed those starts. To find two states that a downhill path joins, one charge's structure is then given the other charge and relaxed. Each method relaxed both states at those spins, and followed each along the line through the minima, with closed shells kept unpolarised. Lower electronic states were searched for at both minima's structures, and not at the other points. The points take a looser SCF tolerance than the default, which moved a test's energy by under 0.2 meV. Where the carrier leaves its orbital on the defect, the difference of the two curves is extended as a straight line. Levels have Kumagai and Oba's correction (Phys. Rev. B 89, 195205), and count from that method's own band edges. The ions beyond the cell are added, as a second vibration that a point charge displaces, to the relaxation energies, Huang–Rhys factors, light, barriers and cross-sections. Cross-sections follow Alkauskas, Yan and Van de Walle (Phys. Rev. B 90, 075202), on each method's anharmonic curves. All take HSE06's electron–phonon coupling with the bands within 26 meV of the edge, uncorrected for the cell's charge, and a point charge's Sommerfeld factor at HSE06's harmonic mean mass. That analysis is by our own code. There is no spin–orbit coupling, dispersion term, vibrational entropy or narrowing of the gap by vibrations.", "lab_check": {"result": "This kind missed most of the marks that were set before it was compared with measurements. Only its levels passed. The figures are HSE06's, mostly for Si, Ge and GaN, and no gate oxide or silicon nitride was checked.", "levels": "Passed in HSE06 and DD-r²SCAN, and missed in the other two. 55 of 57 were found, and missed by 0.13 eV on average (10% of the gap), and by up to 0.67. DD-r²SCAN's missed by 0.13, HISS's by 0.18 and r²SCAN's by 0.28. Differences within a host missed by 0.14 eV, which is 90% of their mean size, though those over 0.2 eV had the right sign in 93% of pairs. The only three in oxides (Ga₂O₃ and ZnO) were all about 0.4 eV too shallow (34 to 71% of their depth). HSE06's gaps of GaN and AlN are 8% too narrow, and the other hybrids' 5 to 16% too wide. Oxides' gaps may be further off.", "relaxation_energies": "Missed. 20 were too large by 0.17 eV on average (53% of the measured mean), as an offset and not a factor, and the other hybrids' were larger still. In GaN about 0.07 eV of that comes from how the measured ones are defined. Changes within a host were good to 28%, and those over 0.1 eV had the right sign in 96% of pairs. Ten phonon energies were 37% too low, largely as they leave out the ions beyond the cell.", "light": "Missed. All 16 energies were too low, by 0.45 eV on average (17%; DD-r²SCAN's missed by 12% and HISS's by 11%) and by up to 1.3 in ZnO, though changes over 0.2 eV within a host all had the right sign. Ten widths in GaN were within 11% on average, but their order was unreliable.", "cross_sections": "Missed badly. 30 of 44 got a value. The 16 that release under three times their relaxation energy were off by a median factor of 10, and by up to 10⁵. The other 14 were off by a median factor of about 6,000, and by up to 10¹⁰ or more, nearly all too low, as were all 7 at attractive centres.", "barriers": "Missed. The cross-sections' own had a value for only 11, which missed by 0.02 eV on average, or as much as their size. Of the 16 classical barriers on the curves, 8 were under 0.1 eV, and the rest were 0.12 to 2.3 eV. So a high barrier or a small cross-section here doesn't show that the real capture is slow."}, "known_error": "A random sample, of 69 levels of 25 defects, was repeated in HSE06 in a cell about twice as large, at one k-point. In gaps over 2 eV the levels moved by 0.3% of the gap on average, the relaxation energies by 1.5% of their mean and the barriers by 5% of theirs. In narrower gaps those were 1.3%, 7% and 27%, the last mostly in a few cases. Cross-sections typically moved under twofold, but at worst by over 10⁵ (in Ge). By the later, fuller set of those repeats, about one in nine distances between the minima, and one in seven Huang–Rhys factors, moved by 10% or more. Searching 26 crossings in all coordinates changed their barriers by about 20% of their mean, and lowered 5 by over 0.1 eV. In a small cell, VASP's HSE06 repeated 172 sums of the two relaxation energies to 0.3% of their mean in the wider gaps, and to 0.5% in the narrower. In one more it ended in another electronic state, and was 55% higher. A barrier that rests on an extended curve is rough. Searching 61 defects again, with three times the random moves, found a lower state at 7 of their 183 stable charges (4%).", "definitions": "Q is the mass-weighted distance along the straight line from the higher charge's minimum (x = 0) to the lower's (x = 1). A charge's relaxation energy is its energy at the other's structure above its own minimum. Its phonon energy is from the cell's curvature along Q about that minimum, and its Huang–Rhys factor counts the phonons in its relaxation. A barrier on the curves is the least classical energy at which the two states meet, with the carrier at its band's edge. Tunnelling or a crossing off the line can make a real activation energy far lower, and a repulsive centre's field adds to it. Marcus's is (released − λ)²/4λ, for the mean relaxation energy λ, where the two are within twofold. A capture is inverted if it releases more than the final charge's relaxation energy. Light's energies are vertical ones, between the level and that band's edge. They're given where they lie in the gap and both charges keep the carrier on the defect, and don't show that it glows. A width is at half height, for a Gaussian. It takes one vibration along the line for all those in the cell, and so is narrower than they would give wherever soft and stiff ones both take part. A cross-section is for direct capture by many phonons alone, into one final structure, and is the coefficient over √(3kT/m), with the density-of-states mass. It leaves out capture through excited or hydrogen-like states, other vibrations, Auger capture and light, so a real one can be far larger. The carrier is taken to be in its band, though many oxides trap holes by themselves. A host's atom between the sites, with an empty site beside it, has sometimes just swung aside by about 1 Å, with its bonds whole. A small v is a vacancy.", "notes_with_values_in_HSE06_unless_they_name_another_method": ["Some of these results are doubtful; see the notes after them."], "band_gap_eV": {"HSE06": 7.82, "DD-r²SCAN": 10.58, "HISS": 8.97, "r²SCAN": 6.61}, "level_above_valence_band_eV": {"HSE06": 7.36, "DD-r²SCAN": 9.18, "HISS": 8.23, "r²SCAN": 6.31}, "distance_between_the_minima_u½Å": {"HSE06": 5.6, "DD-r²SCAN": 5.87, "HISS": 5.8, "r²SCAN": 5.5}, "longest_move_of_an_atom_Å": {"HSE06": 0.64, "DD-r²SCAN": 0.68, "HISS": 0.66, "r²SCAN": 0.6}, "part_of_each_relaxation_energy_from_ions_beyond_the_cell_eV": 0.33, "states": [{"charge": 0, "net_spin_μB": 0, "structure_in_HSE06": "One P lies 0.40 Å from a 4-fold site of Si, with 1 H at 1.40 Å and 4 O at 1.59 to 1.66 Å. One H lies between the sites, with 1 P at 1.40 Å and 5 O at 2.06 to 2.42 Å. Those two atoms are 1.40 Å apart.", "relaxation_energy_eV": {"HSE06": 2.37, "DD-r²SCAN": 2.51, "HISS": 2.5, "r²SCAN": 2.28}, "phonon_energy_meV": {"HSE06": 25, "DD-r²SCAN": 26, "HISS": 26, "r²SCAN": 25}, "Huang_Rhys_factor": {"HSE06": 83.0, "DD-r²SCAN": 88.0, "HISS": 87.0, "r²SCAN": 81.0}}, {"charge": -1, "net_spin_μB": 1, "structure_in_HSE06": "One P lies 0.46 Å from a 4-fold site of Si, with 1 H at 1.44 Å and 4 O at 1.67 to 1.77 Å. One H lies between the sites, with 1 P at 1.44 Å and 5 O at 2.21 to 2.59 Å. Those two atoms are 1.44 Å apart.", "relaxation_is_a_rough_one_from_an_extended_curve_in": "HSE06, DD-r²SCAN, HISS and r²SCAN", "relaxation_energy_eV": {"HSE06": 3.18, "DD-r²SCAN": 4.17, "HISS": 3.97, "r²SCAN": 3.28}, "phonon_energy_meV": {"HSE06": 36, "DD-r²SCAN": 36, "HISS": 36, "r²SCAN": 35}, "Huang_Rhys_factor": {"HSE06": 83.0, "DD-r²SCAN": 110.0, "HISS": 100.0, "r²SCAN": 88.0}}], "electron_capture": {"reaction": "P_Si–H_i(0) + e⁻ → P_Si–H_i(-1)", "centre": "neutral", "energy_released_eV": {"HSE06": 0.46, "DD-r²SCAN": 1.4, "HISS": 0.74, "r²SCAN": 0.3}, "barrier_rests_on_an_extended_curve_in": "DD-r²SCAN and r²SCAN", "Marcus's_barrier_eV": {"HSE06": 0.48, "DD-r²SCAN": 0.28, "HISS": 0.48, "r²SCAN": 0.55}, "absorbed_light_that_frees_the_carrier_eV": {"HSE06": 2.83, "DD-r²SCAN": 3.91, "HISS": 3.24, "r²SCAN": 2.58}, "direct_multiphonon_cross_section_at_300_K_cm²": {"HSE06": 5.8e-24, "DD-r²SCAN": 1.2e-20, "HISS": 1.3e-23, "r²SCAN": 3e-24}, "its_range_among_the_hybrids_in_decades": 3.3, "in_HSE06": {"coupling_eV_per_u½Å": 0.039, "coupling_taken_at": "P_Si–H_i(-1)", "Sommerfeld_factor_at_300_K": 1.0, "coefficient_at_300_K_cm³_per_s": 9.7e-17, "cross_section_cm²": {"150 K": "under 1e-24", "450 K": 3.2e-21}}}, "hole_capture": {"reaction": "P_Si–H_i(-1) + h⁺ → P_Si–H_i(0)", "centre": "attractive", "energy_released_eV": {"HSE06": 7.36, "DD-r²SCAN": 9.18, "HISS": 8.23, "r²SCAN": 6.31}, "barrier_on_the_curves_eV": {"HSE06": "over 2.5", "DD-r²SCAN": "over 2.5", "HISS": "over 2.5", "r²SCAN": "over 2.5"}, "Marcus's_barrier_eV": {"HSE06": 1.9, "DD-r²SCAN": "over 2.5", "HISS": 1.93, "r²SCAN": 1.12}, "emitted_light_eV": {"HSE06": 4.99, "DD-r²SCAN": 6.67, "HISS": 5.73, "r²SCAN": 4.03}, "its_width_at_0_K_eV": {"HSE06": 0.66, "DD-r²SCAN": 0.67, "HISS": 0.67, "r²SCAN": 0.66}, "doubts_on_the_cross_section": "In HSE06 the capture releases over three times its relaxation energy, where one vibration gives far too little, and other routes usually take over. An attractive centre often captures much faster through its hydrogen-like states.", "direct_multiphonon_cross_section_at_300_K_cm²": {"HSE06": "under 1e-24", "DD-r²SCAN": "under 1e-24", "HISS": "under 1e-24", "r²SCAN": "under 1e-24"}, "in_HSE06": {"coupling_eV_per_u½Å": 0.028, "coupling_taken_at": "P_Si–H_i(-1)", "Sommerfeld_factor_at_300_K": 63.0}}, "agreement_between_methods": {"the_level_lies": {"in the gap's upper half": "HSE06, DD-r²SCAN, HISS and r²SCAN"}, "the_lower_barrier_on_the_curves_is": {"the electron's": "HSE06, DD-r²SCAN, HISS and r²SCAN"}, "the_electron's_capture_is": {"not inverted": "HSE06, DD-r²SCAN, HISS and r²SCAN"}, "the_hole's_capture_is": {"inverted": "HSE06, DD-r²SCAN, HISS and r²SCAN"}, "range_of_λ_among_the_hybrids_as_percent_of_its_mean": 18}, "atoms_in_HSE06": {"orbital_that_takes_the_carrier": "By Löwdin's projections at x = 0.5 and one k-point, which can make like atoms differ, it has 44% on P1 (mostly p), 8% on O1 (mostly p), 7% on O3 (mostly p) and 6% on O4 (mostly p), and 9% on the half of the atoms that is furthest from the defect.", "bonds_and_near_distances_that_change_most_Å_from_0_to_-1": ["P1–O1 1.587 → 1.730", "O4–P1 1.659 → 1.769", "O3–P1 1.619 → 1.722", "O2–P1 1.602 → 1.672", "Si1–O3 1.635 → 1.587", "Si2–O2 1.639 → 1.595"], "columns": "atom | place at x = 0, in Å from the defect's middle | move to x = 1, in Å | moments at x = 0 and 1, in μB | Bader charges likewise", "nearest_atoms": ["P1 | -0.20 0.62 -0.26 | -0.31 -0.05 -0.07 | 0.00 0.51 | 3.75 2.88", "H1 | 0.20 -0.62 0.26 | -0.47 -0.15 -0.12 | 0.00 0.08 | -0.60 -0.55", "O1 | -1.44 0.54 0.73 | 0.21 0.37 0.48 | 0.00 0.09 | -1.64 -1.61", "O2 | 1.11 1.33 0.36 | -0.12 -0.23 -0.14 | 0.00 0.01 | -1.62 -1.62", "O3 | -0.15 -0.01 -1.74 | 0.25 0.16 -0.14 | 0.00 0.07 | -1.62 -1.61", "O4 | -0.70 2.07 -0.90 | -0.12 0.14 0.00 | 0.00 0.10 | -1.62 -1.59", "Si1 | 0.73 -1.28 -2.29 | 0.08 0.07 -0.01 | 0.00 0.02 | 3.34 3.33", "Si2 | 2.16 0.78 1.49 | -0.15 -0.06 -0.11 | 0.00 0.00 | 3.34 3.34"]}, "curves_in_HSE06": {"columns": "x | Q in u½Å | the cell's energy in eV above its own minimum, of P_Si–H_i(0) | of P_Si–H_i(-1). Brackets mark a point that the curve leaves out, as one charge's electrons are changing their state there or before it, and a dash one that wasn't obtained.", "points": ["-0.88 | -4.93 | 2.601 | (3.612)", "-0.67 | -3.73 | 1.415 | (2.449)", "-0.46 | -2.58 | 0.630 | (1.682)", "-0.26 | -1.44 | 0.180 | (1.246)", "0.00 | 0.00 | 0.000 | (1.078)", "0.17 | 0.93 | 0.061 | (1.137)", "0.33 | 1.87 | 0.228 | (1.247)", "0.50 | 2.80 | 0.492 | 1.010", "0.67 | 3.73 | 0.865 | 0.505", "0.83 | 4.66 | 1.370 | 0.132", "1.00 | 5.60 | 2.037 | 0.000", "1.17 | 6.56 | 2.919 | 0.146", "1.35 | 7.56 | 4.032 | 0.595", "1.54 | 8.63 | 5.438 | 1.385", "1.75 | 9.81 | 7.202 | 2.575"]}, "host_crystal": {"primitive_cell_Å": ["4.9192 0.0000 0.0000", "-2.4596 4.2602 0.0000", "0.0000 0.0000 5.4160"], "supercell_matrix": [[-2, 1, 0], [-2, -3, 0], [2, 1, 2]], "nearest_image_Å": 13, "means_over_directions_in_r²SCAN": {"optical_permittivity": 2.4, "static_permittivity": 4.5, "mean_longitudinal_optical_phonon_meV": 124}, "masses_of_one_band_and_valley_in_HSE06": {"electron": {"density_of_states": 0.49, "harmonic_mean": 0.49}, "hole": {"density_of_states": 4.2, "harmonic_mean": 3.0}}}, "notes_on_the_results": {"notes_with_values_in_HSE06_unless_they_name_another_method": ["P_Si–H_i(-1) is never the lowest charge (a negative U), by at least 0.27 eV: 0 and -2 are equal at 7.09 eV from the valence band's edge.", "In HSE06, DD-r²SCAN, HISS and r²SCAN an atom moves by over 0.6 Å, so one straight vibration describes the change only roughly.", "In r²SCAN the bound on the hole's barrier holds only on this straight line. Two parabolas with the mean relaxation energy would cross at under half that height, so a bent path may be far lower.", "A level that involves a strongly relaxed state can depend on the cell. "]}, "run_times": ["HSE06 relaxation and search for lower electronic states in our DFT code, 3 runs (145 atoms): 17 to 19 s each on one H100.", "HSE06 in our DFT code: both charges' relaxations, the points of both curves, and the searches for lower electronic states (145 atoms): 129 s on one H100.", "HSE06 relaxation of the perfect supercell, and band edges in the primitive cell, in our DFT code (144 atoms): 15 s on one H200.", "HSE06 electron–phonon couplings with the band edges in our DFT code (145 atoms): 78 s on one H100.", "DD-r²SCAN in our DFT code: both charges' relaxations, the points of both curves, and the searches for lower electronic states (145 atoms): 199 s on one H100.", "DD-r²SCAN relaxation of the perfect supercell, and band edges in the primitive cell, in our DFT code (144 atoms): 14 s on one H200.", "HISS in our DFT code: both charges' relaxations, the points of both curves, and the searches for lower electronic states (145 atoms): 244 s on one H100.", "HISS relaxation of the perfect supercell, and band edges in the primitive cell, in our DFT code (144 atoms): 24 s on one H200.", "r²SCAN in our DFT code: both charges' relaxations, the points of both curves, and the searches for lower electronic states (145 atoms): 536 s on 32 vCPUs (AMD EPYC 9755).", "r²SCAN relaxation of the perfect supercell, and band edges in the primitive cell, in our DFT code (144 atoms): 10 s on 32 vCPUs (AMD EPYC)."]}